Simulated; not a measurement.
{"formula": "NaCl·H2O", "space_group": "Pmma", "property": "relaxed structure and formation energy", "method": {"name": "r²SCAN+rVV10", "program": "dft", "known_error": "On layered crystals in our tests, it missed measured formation enthalpies by 0.08 eV per atom and volumes by 1.9% on average. Its competing phases and elements may have used any of our builds. Put on one zero, their energies agreed within 0.13 meV per atom in nine of ten, but about one magnetic run in fifty ended in another state."}, "notes": ["A learned potential took the relaxation's first steps, and DFT finished it. No distortion of lower symmetry was looked for, except any that an order of spins or orbitals brings, so the crystal may be unstable against one.", "The hull is built from a list of measured and predicted phases of these elements, in the same method. Most of those were relaxed by a learned potential and then loosely by DFT, which in a few left the potential's cell as it was.", "The formation energy leaves out zero-point energy, which matters with so much hydrogen.", "The formation energy is relative to bcc Na, O₂ molecules, H₂ molecules and Cl₂ molecules.", "Our list of phases has no other structure of this formula, so none was compared.", "The gap in r²SCAN+rVV10 is typically 20 to 30% too narrow, by our tests."], "structure": {"cell": {"a": 6.556, "b": 3.981, "c": 5.249}, "sites": [["Na", "2a", 0, 0, 0], ["O", "2e", 0.25, 0, 0.3182], ["H", "4k", 0.25, 0.1901, 0.4355], ["Cl", "2f", 0.25, 0.5, 0.7847]], "relaxed_in": "r²SCAN+rVV10", "before_relaxation": {"source": "a calculated one, made by putting other elements into a structure from the Materials Project or the Crystallography Open Database and relaxing it with the learned potential PET-OMat", "space_group": "Pmma", "cell": {"a": 6.835, "b": 4.059, "c": 5.281}, "sites": [["Na", "2a", 0, 0, 0], ["O", "2e", 0.25, 0, 0.3169], ["H", "4k", 0.25, 0.1887, 0.4353], ["Cl", "2f", 0.25, 0.5, 0.7766]]}}, "values": {"formation_energy_eV_per_atom": -1.485, "energy_above_hull_meV_per_atom": 14, "cohesive_energy_eV_per_atom": 3.48, "band_gap_eV": 5.72, "gap_is_direct": false, "least_direct_gap_eV": 5.76, "density_g_per_cm3": 1.85, "volume_Å3_per_atom": 13.7, "magnetic_order": "none", "dimensions_of_bonding": 2, "is_polar": false, "nearest_neighbours_Å": {"O–H": 0.98, "H–Cl": 2.21, "Na–O": 2.34}, "neighbours": {"Na": "2 O at 2.34 Å (180° apart) and 4 Cl at 2.82 Å [NaO₂Cl₄ octahedron, angles 83 to 97°]", "O": "2 H at 0.98 Å (102° apart) and 2 Na at 2.34 Å (Na–O–Na 89°)", "H": "1 O at 0.98 Å, facing 1 Cl at 2.21 Å (O–H···Cl 163°)", "Cl": "2 H at 2.21 Å (bonded to other atoms) and 4 Na at 2.82 Å"}, "shortest_distances_of_other_pairs_Å": {"Na–Na": 3.28}, "lowest_mixture_of_other_formulas": [{"formula": "H2O", "space_group": "R-3", "share_of_atoms": 0.6, "formation_energy_eV_per_atom": -1.067, "structure_is_from": "the Materials Project"}, {"formula": "NaCl", "space_group": "Fm-3m", "share_of_atoms": 0.4, "formation_energy_eV_per_atom": -2.147, "structure_is_from": "the Materials Project"}], "energy_above_that_mixture_meV_per_atom": 14}, "notes_on_the_results": {"notes": ["Through its 2 O and 4 Cl, Na shares faces with 2 Na, edges with 2 Na, and corners with 4 Na (Na–Cl–Na 133°).", "The strongest bonds, judged by their lengths, form layers, and the shortest contact between those is H–Cl at 2.21 Å. Between atoms other than H it is O–Cl at 3.16 Å.", "No moments survive from a start with parallel spins.", "The band gap is indirect, from the zone-boundary point k = (0, 0.5, 0) to Γ. The least direct gap lies at Γ. Here k is in the reciprocal axes of the conventional cell."]}, "run_times": {"relaxation_and_ground_state": ["r²SCAN+rVV10 single point (10 atoms, 72 k-points, spin-polarised): 8 s on 4 vCPUs (Intel Xeon).", "r²SCAN+rVV10 relaxation (10 atoms, 72 k-points, 7 steps): 6 s on 4 vCPUs (AMD EPYC).", "r²SCAN+rVV10 relaxation (10 atoms, 280 k-points, 2 steps): 5 s on 16 vCPUs (AMD EPYC).", "r²SCAN+rVV10 single point with band energies (10 atoms, 72 k-points, bands at 112 k-points): 4 s on 16 vCPUs (AMD EPYC).", "r²SCAN+rVV10 single point with band energies (10 atoms, 72 k-points, bands at 18 k-points): 6 s on 4 vCPUs (AMD EPYC).", "Together these used 3.7 vCPU-minutes."]}}